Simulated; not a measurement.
{"formula": "Ba8Pt5", "space_group": "Amm2", "property": "Bader charges", "method": {"name": "r²SCAN, with Bader's analysis of the density", "program": "our DFT code", "known_error": "In our tests on over 100 crystals, our DFT code's and VASP's mean charges of an element differed by 0.01 e in the median, and by about 0.3 e at most, in perchlorates, where our DFT code's match a calculation with all the electrons."}, "notes": ["Sites are numbered by element in the order of the structure's list, and are given only where an element's atoms differ by 0.05 e or more.", "A Bader charge is not an oxidation state: in a salt it's usually smaller, and in an alloy it also counts how the atoms share the space.", "Our own script averages the atoms' charges, and gives any maximum of the density on a bond between two like atoms of a non-metal or metalloid to those atoms.", "Electrons between the atoms, as in an electride, count as an atom's unless the density has a maximum there.", "The values leave out spin–orbit coupling."], "values": {"mean_charges_e": {"Ba": 1.09, "Pt": -1.74}, "charges_of_unlike_sites_e": {"Ba1": 1.01, "Ba2": 1.12, "Ba3": 1.14, "Ba4": 1.13, "Ba5": 1.01, "Pt1": -1.83, "Pt2": -1.73, "Pt3": -1.7}, "mean_basin_volumes_Å3": {"Ba": 30.9, "Pt": 41.7}}, "structure": {"cell": {"a": 4.497, "b": 23.111, "c": 8.771}, "sites": [["Ba", "2a", 0, 0, 0], ["Ba", "2b", 0.5, 0, 0.3779], ["Ba", "4d", 0, 0.1037, 0.6459], ["Ba", "4d", 0, 0.2269, 0.3784], ["Ba", "4e", 0.5, 0.1484, 0.0665], ["Pt", "2b", 0.5, 0, 0.7433], ["Pt", "4d", 0, 0.0936, 0.2654], ["Pt", "4e", 0.5, 0.2141, 0.674]], "relaxed_in": "r²SCAN", "starting_structure": "a calculated one from the Open Quantum Materials Database"}, "ground_state": {"method": "r²SCAN", "program": "our DFT code", "energy_above_hull_meV_per_atom": 47, "magnetic_order": "none"}, "run_times": {"this_property": ["Our DFT code, r²SCAN single point with Bader charges (13 atoms, 216 k-points): 30 s on 16 vCPUs (AMD EPYC)."]}}